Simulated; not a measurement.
{"formula": "SrWON2", "space_group": "P1", "property": "point defect", "of": {"defect": "Mn on W's site", "site": ["W", "1a", 0.1028, 0.1576, 0.6115]}, "method": {"name": "HSE06 supercell at one k-point, with the atoms held where r²SCAN left them after a search in PBEsol, and corrected for its size", "program": "VASP 6.6.1, with our DFT code for the band gap and the permittivities, and pydefect 0.10.1 for the correction", "known_error": "Twelve levels of V to Ni in five semiconductors, none an oxide or halide, lay 0.2 eV too near the valence band on average and up to 0.75."}, "notes": ["Where Mn has a partly filled d or f shell, its levels are less sure, since its structures and spins come from semilocal functionals, and a hybrid too can misplace such a shell.", "Only the nearest neighbours are listed, so longer bonds may be left out."], "caution": "Some of these results are doubtful; see the notes after them.", "structure": {"cell": {"a": 5.613, "b": 5.664, "c": 9.802, "alpha": 74.53, "beta": 73.71, "gamma": 60.72}, "sites": [["Sr", "1a", 0, 0, 0], ["Sr", "1a", 0.2345, 0.2729, 0.2445], ["Sr", "1a", 0.4874, 0.5349, 0.4836], ["Sr", "1a", 0.7432, 0.7678, 0.7451], ["W", "1a", 0.1028, 0.1576, 0.6115], ["W", "1a", 0.386, 0.3946, 0.8575], ["W", "1a", 0.6352, 0.6164, 0.1075], ["W", "1a", 0.8409, 0.9211, 0.3731], ["O", "1a", 0.2469, 0.7507, 0.2658], ["O", "1a", 0.2693, 0.1867, 0.7797], ["O", "1a", 0.4949, 0.0039, 0.036], ["O", "1a", 0.773, 0.7159, 0.2675], ["N", "1a", 0.0091, 0.5044, 0.5214], ["N", "1a", 0.2609, 0.7146, 0.7431], ["N", "1a", 0.4762, 0.5272, 0.0013], ["N", "1a", 0.5114, 1.0057, 0.5053], ["N", "1a", 0.7396, 0.2472, 0.2466], ["N", "1a", 0.7596, 0.2258, 0.7665], ["N", "1a", 0.9836, 0.507, 1.0007], ["N", "1a", 0.9972, 0.029, 0.4967]], "relaxed_in": "r²SCAN", "starting_structure": "a calculated one from the Open Quantum Materials Database"}, "values": {"host_band_gap_eV": 1.41, "stable_charges": [0, -1, -2], "further_charges_may_be_stable": true, "transition_levels": [{"charges": "0/-1", "above_valence_band_eV": null, "below_conduction_band_eV": null}, {"charges": "-1/-2", "above_valence_band_eV": 0.66, "below_conduction_band_eV": 0.75}]}, "ground_state": {"method": "r²SCAN", "program": "our DFT code", "energy_above_hull_meV_per_atom": 0, "magnetic_order": "none"}, "notes_on_the_results": {"notes": ["Charges from +1 to −3 were calculated, in a supercell of 60 atoms whose images lie 9.7 Å apart. There, at one mean-value k-point, away from Γ, VASP relaxed 33 defect structures with PBEsol, and then, with r²SCAN, the best at each charge that the defect held. A relaxation stops, often at its first step in the second functional, once it is predicted to gain under 4 meV more in the first or 8 meV in the second, and that gain is counted. One that runs out of steps may have up to 50 meV left. The size correction (after Kumagai and Oba) uses a static permittivity of 26 to 74 by axis. Of three sites it is on the one that is lowest at a charge of +1, by 0.36 and 0.54 eV in PBEsol. Its other charges were started only there, and on another site its levels may differ. Of the four sites that W has, only three were calculated.", "VASP then ran HSE06 on five of the defect's structures and on the perfect cell, with the atoms held. Those are the states that were stable in r²SCAN or might become so, with any other spin that lay lowest in PBEsol but that neither of the two could hold, and the hybrid hasn't tested any other charge. The valence-band top is the perfect cell's highest level, moved by r²SCAN's step from its k-point to the true top, and the gap of 1.4 eV is HSE06's by our DFT code. These values leave out spin–orbit coupling, which narrows the ground state's gap by 0.02 eV.", "As the Fermi level rises through the gap, the defect's charge goes from 0 to −1, then −2. (0/−1) isn't settled: at a charge of 0, a further hole may well be held like the one before it, but this method can't show by how much. (−1/−2) lies 0.66 eV above the valence-band top and 0.75 eV below the conduction-band bottom. It isn't known whether the defect can turn positive.", "Counting from the valence-band top, the study from r²SCAN's energies, in the same gap, has (+1/−1) at 0.41 eV; (−1/−2) at 0.63 eV.", "At a charge of −1, with two unpaired electrons and 75% of the atoms' spin on one Mn, it has 4 N at 1.76 to 2.03 Å and 1 O at 2.18 Å, where W had 4 N at 1.80 to 2.07 Å and 1 O at 2.19 Å. At a charge of −2, with three unpaired electrons and 87% of the atoms' spin on one Mn, it has 5 N at 1.86 to 2.13 Å and 1 O at 2.09 Å, where W had 4 N at 1.80 to 2.07 Å and 1 O at 2.19 Å.", "At a charge of 0, HSE06 leaves a force of 1.3 eV/Å, net of any in the perfect cell, on an atom of a localised state that misses being stable by 0.18 eV, so that state might gain up to some tenths of an eV by relaxing.", "These further numbers aren't settled. By HSE06's own states, at +1, 0, −1, −2 and −3, (0/−1) lies 0.17 eV inside the valence band.", "In r²SCAN another spin lay about as low at a charge of −1. The hybrid may not have been run with that spin, so such a charge may be more stable than it seems here.", "The remaining notes are on the crystal's structure and ground state.", "At its size, the gap in r²SCAN is typically 20 to 40% too narrow, by our tests, and can be under half the real one."]}, "run_times": {"this_property": ["Our DFT code, r²SCAN single point (20 atoms, 32 k-points): 16 s on 4 vCPUs (AMD EPYC).", "Our DFT code, HSE06 single point with band energies (20 atoms, 75 k-points, bands at 1 k-point): 3.2 min on 32 vCPUs (AMD EPYC).", "Our DFT code, r²SCAN single point with band energies (20 atoms, 75 k-points, bands at 4 k-points): 12 s on 16 vCPUs (AMD EPYC).", "Our DFT code, r²SCAN DFPT Γ-point phonons, permittivity and Born charges with their ground state (20 atoms, 108 k-points, further k-points of its own for the field's response): 4.7 min on 16 vCPUs (AMD EPYC).", "pydefect, finite-size charge corrections, 35 runs: 2 to 5 s each on 4 vCPUs, summing to 80 s.", "Its runs, timed or not, include those on the perfect crystal, and the semilocal search for the defect's structures."]}}